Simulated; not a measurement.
{"material": "amorphous Si₀.₆Nb₀.₄O₂.₂ on 4H-SiC", "family": "amorphous insulators on GaN and silicon carbide", "design": {"channel": "4H-SiC", "host": "Si", "guest": "Nb", "share": 0.4, "nitrogen": 0}, "what": "one periodic stack of amorphous Si₀.₆Nb₀.₄O₂.₂ and 4H-SiC(0001), with two interfaces", "formula": "Nb12C120H24O78Si138", "method": "Quenched from the melt with the learned potential PET-MAD, and partly relaxed in r²SCAN with the channel's inner planes held. The barriers use this stack's line-up, HSE06 edges for the channel, and dielectric-dependent PBE0 edges for the vibrating glass. The channel is two mirrored halves, whose backs are capped with hydrogen and face each other across a gap.", "check_against_measurements": {"summary": "Barriers for holes were compared with 18 photoemission values from three groups, mostly of simple oxides on GaN. A change of insulator within one group's values was 0.63 eV off, against 1.03 eV for predicting no change, but among the metal oxides alone it was hardly better than predicting no change. Barriers for electrons failed the same check (1.6 eV off, no better than no change), and oxynitrides, the interface's own dipole and the other properties are unchecked.", "properties": {"barrier for holes": {"bar": "missed, with an error in a change of 0.63 eV, where 0.5 was allowed and predicting no change gives 1.03", "least_change_taken_as_resolved": "0.65 eV"}}, "failed": {"barrier for electrons": "an error in a change of 1.63 eV, against a bar of 0.50 and 1.60 for predicting no change"}}, "known_limit": "Against 12 measured cases on GaN and SiC, ten of this method's conduction edges were within about 0.8 eV, as often high as low. MgO's was about 3 eV too low, and that of an oxide of Al and Ti 1.5 eV too high. So a change in the barrier for electrons between insulators was no better than predicting none.", "caveats": ["By our own rule, a cell is partly crystallised if its cations' strongest Bragg peak is over half a perfect crystal's. Glassy ones have 0.15 to 0.4 of it, and some lie between.", "The hybrid's gaps of these glasses can miss those of real films by about 2 eV either way. Silica's is 9.9 eV against a measured 8.9 (Afanas'ev and Stesmans, 2000), and MgO's barriers on GaN are 2.3 eV for holes and 0.1 for electrons, against a measured 1.2 and 2.8 (Supardan and colleagues, 2019)."], "against_photoemission": "This very pair wasn't compared. In the check's SiO₂ on 4H-SiC, the insulator's conduction edge over the channel's valence edge is 0.13 eV above one group's measured value, and the barrier for holes is 0.88 eV above one group's measured value. This design may miss by another amount.", "quench_ps": 13.8, "partly_crystallised": false, "strongest_bragg_peak_of_the_cations": 0.28, "barriers_ev": {"electrons": -0.49, "holes": 4.019}, "r2scan_gap_at_one_k_point_ev": 0.813, "largest_force_left_ev_angstrom": 0.124, "structure_from_learned_potential": {"lattice_angstrom": [[9.228, 5.328, 0.0], [-9.228, 5.328, 0.0], [0.0, 0.0, 44.886]], "sites_fractional": [["Si", 0.0032, 0.5053, 0.6106], ["Si", 0.1702, 0.8393, 0.6098], ["Si", 0.0005, 0.0027, 0.6108], ["Si", 0.172, 0.3375, 0.611], ["Si", 0.3374, 0.6766, 0.6113], ["Si", 0.3369, 0.174, 0.6104], ["Si", 0.5039, 0.5055, 0.6108], ["Si", 0.6712, 0.8387, 0.6103], ["Si", 0.5027, 0.0064, 0.6087], ["Si", 0.6698, 0.3435, 0.6102], ["Si", 0.8351, 0.6718, 0.61], ["Si", 0.834, 0.1715, 0.6096], ["C", 0.1694, 0.6713, 0.5965], ["C", 0.3352, 0.006, 0.5958], ["C", 0.1674, 0.1692, 0.5968], ["C", 0.3367, 0.5077, 0.5977], ["C", 0.5042, 0.8386, 0.5962], ["C", 0.5023, 0.339, 0.5958], ["C", 0.6686, 0.671, 0.5961], ["C", 0.836, 0.0052, 0.5962], ["C", 0.6684, 0.174, 0.5965], ["C", 0.8379, 0.5062, 0.5961], ["C", 0.0028, 0.8375, 0.5968], ["C", 0.0038, 0.3377, 0.5973], ["Si", 0.167, 0.6672, 0.5545], ["Si", 0.3334, 0.0011, 0.5542], ["Si", 0.1665, 0.1668, 0.5547], ["Si", 0.334, 0.5017, 0.555], ["Si", 0.5006, 0.8336, 0.5544], ["Si", 0.5003, 0.3343, 0.5543], ["Si", 0.6666, 0.667, 0.5544], ["Si", 0.8339, 0.0008, 0.5544], ["Si", 0.6667, 0.168, 0.5543], ["Si", 0.8341, 0.5012, 0.5544], ["Si", 0.0005, 0.834, 0.5546], ["Si", 0.0009, 0.3341, 0.5548], ["C", 0.1667, 0.5, 0.5405], ["C", 0.3333, 0.8333, 0.5405], ["C", 0.1667, 1.0, 0.5405], ["C", 0.3333, 0.3333, 0.5405], ["C", 0.5, 0.6667, 0.5405], ["C", 0.5, 0.1667, 0.5405], ["C", 0.6667, 0.5, 0.5405], ["C", 0.8333, 0.8333, 0.5405], ["C", 0.6667, 1.0, 0.5405], ["C", 0.8333, 0.3333, 0.5405], ["C", 0.0, 0.6667, 0.5405], ["C", 0.0, 0.1667, 0.5405], ["Si", 0.1667, 0.5, 0.4983], ["Si", 0.3333, 0.8333, 0.4983], ["Si", 0.1667, 1.0, 0.4983], ["Si", 0.3333, 0.3333, 0.4983], ["Si", 0.5, 0.6667, 0.4983], ["Si", 0.5, 0.1667, 0.4983], ["Si", 0.6667, 0.5, 0.4983], ["Si", 0.8333, 0.8333, 0.4983], ["Si", 0.6667, 1.0, 0.4983], ["Si", 0.8333, 0.3333, 0.4983], ["Si", 0.0, 0.6667, 0.4983], ["Si", 0.0, 0.1667, 0.4983], ["C", 0.1667, 0.6667, 0.4843], ["C", 0.3333, 0.0, 0.4843], ["C", 0.1667, 0.1667, 0.4843], ["C", 0.3333, 0.5, 0.4843], ["C", 0.5, 0.8333, 0.4843], ["C", 0.5, 0.3333, 0.4843], ["C", 0.6667, 0.6667, 0.4843], ["C", 0.8333, 0.0, 0.4843], ["C", 0.6667, 0.1667, 0.4843], ["C", 0.8333, 0.5, 0.4843], ["C", 0.0, 0.8333, 0.4843], ["C", 0.0, 0.3333, 0.4843], ["Si", 0.1667, 0.6667, 0.4422], ["Si", 0.3333, 0.0, 0.4422], ["Si", 0.1667, 0.1667, 0.4422], ["Si", 0.3333, 0.5, 0.4422], ["Si", 0.5, 0.8333, 0.4422], ["Si", 0.5, 0.3333, 0.4422], ["Si", 0.6667, 0.6667, 0.4422], ["Si", 0.8333, 0.0, 0.4422], ["Si", 0.6667, 0.1667, 0.4422], ["Si", 0.8333, 0.5, 0.4422], ["Si", 0.0, 0.8333, 0.4422], ["Si", 0.0, 0.3333, 0.4422], ["C", 1.0, 0.5, 0.4283], ["C", 0.1667, 0.8333, 0.4283], ["C", 0.0, 0.0, 0.4283], ["C", 0.1667, 0.3333, 0.4283], ["C", 0.3333, 0.6667, 0.4283], ["C", 0.3333, 0.1667, 0.4283], ["C", 0.5, 0.5, 0.4283], ["C", 0.6667, 0.8333, 0.4283], ["C", 0.5, 1.0, 0.4283], ["C", 0.6667, 0.3333, 0.4283], ["C", 0.8333, 0.6667, 0.4283], ["C", 0.8333, 0.1667, 0.4283], ["Si", 1.0, 0.5, 0.3861], ["Si", 0.1667, 0.8333, 0.3861], ["Si", 0.0, 0.0, 0.3861], ["Si", 0.1667, 0.3333, 0.3861], ["Si", 0.3333, 0.6667, 0.3861], ["Si", 0.3333, 0.1667, 0.3861], ["Si", 0.5, 0.5, 0.3861], ["Si", 0.6667, 0.8333, 0.3861], ["Si", 0.5, 1.0, 0.3861], ["Si", 0.6667, 0.3333, 0.3861], ["Si", 0.8333, 0.6667, 0.3861], ["Si", 0.8333, 0.1667, 0.3861], ["C", 0.1667, 0.6667, 0.3721], ["C", 0.3333, 0.0, 0.3721], ["C", 0.1667, 0.1667, 0.3721], ["C", 0.3333, 0.5, 0.3721], ["C", 0.5, 0.8333, 0.3721], ["C", 0.5, 0.3333, 0.3721], ["C", 0.6667, 0.6667, 0.3721], ["C", 0.8333, 0.0, 0.3721], ["C", 0.6667, 0.1667, 0.3721], ["C", 0.8333, 0.5, 0.3721], ["C", 0.0, 0.8333, 0.3721], ["C", 0.0, 0.3333, 0.3721], ["H", 0.1667, 0.6667, 0.3483], ["H", 0.3333, 0.0, 0.3483], ["H", 0.1667, 0.1667, 0.3483], ["H", 0.3333, 0.5, 0.3483], ["H", 0.5, 0.8333, 0.3483], ["H", 0.5, 0.3333, 0.3483], ["H", 0.6667, 0.6667, 0.3483], ["H", 0.8333, 0.0, 0.3483], ["H", 0.6667, 0.1667, 0.3483], ["H", 0.8333, 0.5, 0.3483], ["H", 0.0, 0.8333, 0.3483], ["H", 0.0, 0.3333, 0.3483], ["Si", 0.9994, 0.5021, 0.0008], ["Si", 0.1658, 0.8333, 0.0041], ["Si", 0.0113, 0.0031, 0.9992], ["Si", 0.1647, 0.3355, 0.9987], ["Si", 0.3306, 0.6721, 0.9984], ["Si", 0.3354, 0.1712, 0.0015], ["Si", 0.5008, 0.5094, 0.9989], ["Si", 0.6741, 0.8403, 0.9988], ["Si", 0.4914, 0.9976, 0.9983], ["Si", 0.6652, 0.3367, 0.9985], ["Si", 0.8408, 0.6699, 0.9993], ["Si", 0.8302, 0.165, 0.9983], ["C", 0.1661, 0.6656, 0.0158], ["C", 0.3332, 0.0034, 0.0156], ["C", 0.1688, 0.1721, 0.0143], ["C", 0.3315, 0.5035, 0.0126], ["C", 0.5028, 0.8357, 0.0127], ["C", 0.5019, 0.3405, 0.0132], ["C", 0.6717, 0.6716, 0.0125], ["C", 0.8405, 0.0044, 0.013], ["C", 0.6634, 0.1671, 0.0119], ["C", 0.8315, 0.5002, 0.0141], ["C", 0.9993, 0.8354, 0.0154], ["C", 0.997, 0.3326, 0.0128], ["Si", 0.1668, 0.6659, 0.0568], ["Si", 0.3339, 0.0008, 0.0567], ["Si", 0.1666, 0.1676, 0.0561], ["Si", 0.3328, 0.5006, 0.0553], ["Si", 0.5005, 0.8338, 0.0552], ["Si", 0.5007, 0.3351, 0.0557], ["Si", 0.6677, 0.6677, 0.0554], ["Si", 0.8349, 0.0009, 0.0555], ["Si", 0.6659, 0.1666, 0.0551], ["Si", 0.8327, 0.4999, 0.056], ["Si", 0.9991, 0.8337, 0.0566], ["Si", 0.9993, 0.3327, 0.0555], ["C", 0.1667, 0.5, 0.07], ["C", 0.3333, 0.8333, 0.07], ["C", 0.1667, 1.0, 0.07], ["C", 0.3333, 0.3333, 0.07], ["C", 0.5, 0.6667, 0.07], ["C", 0.5, 0.1667, 0.07], ["C", 0.6667, 0.5, 0.07], ["C", 0.8333, 0.8333, 0.07], ["C", 0.6667, 1.0, 0.07], ["C", 0.8333, 0.3333, 0.07], ["C", 0.0, 0.6667, 0.07], ["C", 0.0, 0.1667, 0.07], ["Si", 0.1667, 0.5, 0.1122], ["Si", 0.3333, 0.8333, 0.1122], ["Si", 0.1667, 1.0, 0.1122], ["Si", 0.3333, 0.3333, 0.1122], ["Si", 0.5, 0.6667, 0.1122], ["Si", 0.5, 0.1667, 0.1122], ["Si", 0.6667, 0.5, 0.1122], ["Si", 0.8333, 0.8333, 0.1122], ["Si", 0.6667, 1.0, 0.1122], ["Si", 0.8333, 0.3333, 0.1122], ["Si", 0.0, 0.6667, 0.1122], ["Si", 0.0, 0.1667, 0.1122], ["C", 0.1667, 0.6667, 0.1262], ["C", 0.3333, 0.0, 0.1262], ["C", 0.1667, 0.1667, 0.1262], ["C", 0.3333, 0.5, 0.1262], ["C", 0.5, 0.8333, 0.1262], ["C", 0.5, 0.3333, 0.1262], ["C", 0.6667, 0.6667, 0.1262], ["C", 0.8333, 0.0, 0.1262], ["C", 0.6667, 0.1667, 0.1262], ["C", 0.8333, 0.5, 0.1262], ["C", 0.0, 0.8333, 0.1262], ["C", 0.0, 0.3333, 0.1262], ["Si", 0.1667, 0.6667, 0.1683], ["Si", 0.3333, 0.0, 0.1683], ["Si", 0.1667, 0.1667, 0.1683], ["Si", 0.3333, 0.5, 0.1683], ["Si", 0.5, 0.8333, 0.1683], ["Si", 0.5, 0.3333, 0.1683], ["Si", 0.6667, 0.6667, 0.1683], ["Si", 0.8333, 0.0, 0.1683], ["Si", 0.6667, 0.1667, 0.1683], ["Si", 0.8333, 0.5, 0.1683], ["Si", 0.0, 0.8333, 0.1683], ["Si", 0.0, 0.3333, 0.1683], ["C", 1.0, 0.5, 0.1822], ["C", 0.1667, 0.8333, 0.1822], ["C", 0.0, 0.0, 0.1822], ["C", 0.1667, 0.3333, 0.1822], ["C", 0.3333, 0.6667, 0.1822], ["C", 0.3333, 0.1667, 0.1822], ["C", 0.5, 0.5, 0.1822], ["C", 0.6667, 0.8333, 0.1822], ["C", 0.5, 1.0, 0.1822], ["C", 0.6667, 0.3333, 0.1822], ["C", 0.8333, 0.6667, 0.1822], ["C", 0.8333, 0.1667, 0.1822], ["Si", 1.0, 0.5, 0.2244], ["Si", 0.1667, 0.8333, 0.2244], ["Si", 0.0, 0.0, 0.2244], ["Si", 0.1667, 0.3333, 0.2244], ["Si", 0.3333, 0.6667, 0.2244], ["Si", 0.3333, 0.1667, 0.2244], ["Si", 0.5, 0.5, 0.2244], ["Si", 0.6667, 0.8333, 0.2244], ["Si", 0.5, 1.0, 0.2244], ["Si", 0.6667, 0.3333, 0.2244], ["Si", 0.8333, 0.6667, 0.2244], ["Si", 0.8333, 0.1667, 0.2244], ["C", 0.1667, 0.6667, 0.2384], ["C", 0.3333, 0.0, 0.2384], ["C", 0.1667, 0.1667, 0.2384], ["C", 0.3333, 0.5, 0.2384], ["C", 0.5, 0.8333, 0.2384], ["C", 0.5, 0.3333, 0.2384], ["C", 0.6667, 0.6667, 0.2384], ["C", 0.8333, 0.0, 0.2384], ["C", 0.6667, 0.1667, 0.2384], ["C", 0.8333, 0.5, 0.2384], ["C", 0.0, 0.8333, 0.2384], ["C", 0.0, 0.3333, 0.2384], ["H", 0.1667, 0.6667, 0.2623], ["H", 0.3333, 0.0, 0.2623], ["H", 0.1667, 0.1667, 0.2623], ["H", 0.3333, 0.5, 0.2623], ["H", 0.5, 0.8333, 0.2623], ["H", 0.5, 0.3333, 0.2623], ["H", 0.6667, 0.6667, 0.2623], ["H", 0.8333, 0.0, 0.2623], ["H", 0.6667, 0.1667, 0.2623], ["H", 0.8333, 0.5, 0.2623], ["H", 0.0, 0.8333, 0.2623], ["H", 0.0, 0.3333, 0.2623], ["O", 0.2599, 0.0694, 0.85], ["O", 0.1547, 0.8212, 0.9689], ["Si", 0.6688, 0.3893, 0.9274], ["Si", 0.4903, 0.5404, 0.9274], ["Nb", 0.8337, 0.8769, 0.6767], ["Nb", 0.0483, 0.3052, 0.7737], ["O", 0.0483, 0.0073, 0.9631], ["Nb", 0.4009, 0.4674, 0.8034], ["O", 0.8109, 0.6305, 0.8063], ["O", 0.5403, 0.8637, 0.804], ["O", 0.5108, 0.6291, 0.8299], ["Si", 0.3414, 0.8572, 0.6597], ["O", 0.0503, 0.304, 0.9036], ["O", 0.8138, 0.1441, 0.9616], ["O", 0.822, 0.1759, 0.8708], ["O", 0.8221, 0.1737, 0.6455], ["O", 0.3622, 0.7786, 0.9031], ["O", 0.9169, 0.4461, 0.8494], ["O", 0.2022, 0.4064, 0.8032], ["O", 0.1519, 0.3314, 0.9622], ["Si", 0.2613, 0.5657, 0.7166], ["O", 0.5036, 0.5376, 0.9632], ["O", 0.9457, 0.4021, 0.7752], ["O", 0.1796, 0.5029, 0.7494], ["O", 0.5622, 0.1957, 0.8424], ["O", 0.3622, 0.9118, 0.6945], ["O", 0.299, 0.4575, 0.6999], ["O", 0.8764, 0.0289, 0.9153], ["O", 0.2129, 0.1719, 0.7001], ["O", 0.4859, 0.9937, 0.645], ["Nb", 0.8307, 0.7033, 0.7671], ["O", 0.0383, 0.9887, 0.814], ["O", 0.0958, 0.6942, 0.9214], ["Nb", 0.2884, 0.8304, 0.937], ["O", 0.8662, 0.6683, 0.963], ["O", 0.2512, 0.9824, 0.923], ["Nb", 0.5119, 0.0577, 0.7174], ["O", 0.9967, 0.6921, 0.7522], ["O", 0.6802, 0.3726, 0.646], ["O", 0.8267, 0.6773, 0.6463], ["O", 0.6454, 0.2621, 0.9033], ["O", 0.9215, 0.1414, 0.7966], ["O", 0.6201, 0.9659, 0.9182], ["Si", 0.8142, 0.1744, 0.681], ["O", 0.8603, 0.5185, 0.6933], ["Si", 0.9899, 0.4904, 0.6827], ["O", 0.5184, 0.3794, 0.6942], ["O", 0.829, 0.8833, 0.7725], ["O", 0.4537, 0.9776, 0.963], ["O", 0.5665, 0.6964, 0.9106], ["O", 0.0074, 0.5081, 0.6469], ["O", 0.452, 0.162, 0.7404], ["O", 0.6851, 0.5728, 0.7486], ["O", 0.3336, 0.1735, 0.9654], ["O", 0.0679, 0.651, 0.8119], ["Nb", 0.468, 0.7908, 0.7646], ["O", 0.3751, 0.3326, 0.7706], ["O", 0.3422, 0.1933, 0.6464], ["Si", 0.9586, 0.609, 0.9431], ["O", 0.7001, 0.8616, 0.9624], ["O", 0.1453, 0.5963, 0.6985], ["Si", 0.1779, 0.3263, 0.9267], ["O", 0.1934, 0.1859, 0.9195], ["Si", 0.8873, 0.9768, 0.8034], ["Nb", 0.0914, 0.6176, 0.7741], ["O", 0.4739, 0.6212, 0.7736], ["Nb", 0.8956, 0.6145, 0.8433], ["Si", 0.5932, 0.8064, 0.8326], ["O", 0.7683, 0.8878, 0.8287], ["O", 0.6567, 0.3405, 0.9618], ["Si", 0.0823, 0.9886, 0.8495], ["O", 0.9835, 0.985, 0.6472], ["O", 0.3414, 0.7106, 0.6479], ["Nb", 0.7343, 0.2943, 0.8662], ["O", 0.3801, 0.1134, 0.7969], ["O", 0.0429, 0.1952, 0.7402], ["O", 0.7175, 0.6933, 0.6935], ["O", 0.2891, 0.7759, 0.7705], ["O", 0.5593, 0.4427, 0.9167], ["O", 0.0214, 0.0836, 0.866], ["O", 0.972, 0.9341, 0.7121], ["Si", 0.3461, 0.1697, 0.7662], ["O", 0.6675, 0.1737, 0.6937], ["Si", 0.754, 0.001, 0.9403], ["Si", 0.9434, 0.1465, 0.8885], ["O", 0.3176, 0.6887, 0.9628], ["Si", 0.5273, 0.8181, 0.8993], ["Si", 0.0961, 0.0846, 0.726], ["O", 0.1833, 0.0618, 0.7537], ["Si", 0.2, 0.0746, 0.9429], ["O", 0.003, 0.8141, 0.8577], ["O", 0.6897, 0.8462, 0.6464], ["O", 0.5079, 0.4987, 0.6473], ["O", 0.5637, 0.8521, 0.8642], ["O", 0.9913, 0.5051, 0.9647], ["O", 0.5832, 0.9802, 0.7448], ["Nb", 0.3325, 0.3294, 0.6748], ["O", 0.8343, 0.5066, 0.919], ["O", 0.3238, 0.4698, 0.917], ["O", 0.4242, 0.3372, 0.8289], ["O", 0.1933, 0.8457, 0.6465], ["Nb", 0.6918, 0.5126, 0.6759], ["O", 0.9466, 0.3261, 0.6926], ["O", 0.4082, 0.715, 0.7239], ["Si", 0.4058, 0.1754, 0.8312], ["O", 0.7247, 0.4954, 0.8611], ["O", 0.1946, 0.3396, 0.647], ["O", 0.8034, 0.0282, 0.6933]]}, "structure_after_r2scan": {"lattice_angstrom": [[9.228, 5.328, 0.0], [-9.228, 5.328, 0.0], [0.0, 0.0, 44.886]], "sites_fractional": [["Si", 0.0013, 0.5009, 0.611], ["Si", 0.1687, 0.8352, 0.61], ["Si", 0.9993, 0.9988, 0.6107], ["Si", 0.1701, 0.3329, 0.6111], ["Si", 0.3352, 0.6717, 0.6112], ["Si", 0.3351, 0.1688, 0.6098], ["Si", 0.5017, 0.5007, 0.6111], ["Si", 0.669, 0.8347, 0.6105], ["Si", 0.5008, 0.0022, 0.609], ["Si", 0.6682, 0.339, 0.61], ["Si", 0.8338, 0.6686, 0.6105], ["Si", 0.8318, 0.1668, 0.6097], ["C", 0.1671, 0.6671, 0.5967], ["C", 0.3339, 0.002, 0.5958], ["C", 0.1661, 0.1656, 0.5967], ["C", 0.3351, 0.5037, 0.598], ["C", 0.5026, 0.8351, 0.5965], ["C", 0.5008, 0.3353, 0.5959], ["C", 0.6668, 0.6671, 0.5966], ["C", 0.8344, 0.0016, 0.5964], ["C", 0.6668, 0.17, 0.5967], ["C", 0.8367, 0.5032, 0.5966], ["C", 0.0016, 0.8339, 0.5969], ["C", 0.0019, 0.3338, 0.5977], ["Si", 0.1665, 0.6664, 0.5546], ["Si", 0.3331, 0.0005, 0.5541], ["Si", 0.1661, 0.1661, 0.5546], ["Si", 0.3338, 0.501, 0.555], ["Si", 0.5005, 0.8331, 0.5544], ["Si", 0.5002, 0.3338, 0.5543], ["Si", 0.6662, 0.6663, 0.5546], ["Si", 0.8336, 0.0001, 0.5544], ["Si", 0.6662, 0.1672, 0.5544], ["Si", 0.8341, 0.5009, 0.5545], ["Si", 0.0004, 0.8332, 0.5546], ["Si", 0.0006, 0.3334, 0.5549], ["C", 0.1667, 0.5, 0.5405], ["C", 0.3333, 0.8333, 0.5405], ["C", 0.1667, 1.0, 0.5405], ["C", 0.3333, 0.3333, 0.5405], ["C", 0.5, 0.6667, 0.5405], ["C", 0.5, 0.1667, 0.5405], ["C", 0.6667, 0.5, 0.5405], ["C", 0.8333, 0.8333, 0.5405], ["C", 0.6667, 1.0, 0.5405], ["C", 0.8333, 0.3333, 0.5405], ["C", 0.0, 0.6667, 0.5405], ["C", 0.0, 0.1667, 0.5405], ["Si", 0.1667, 0.5, 0.4983], ["Si", 0.3333, 0.8333, 0.4983], ["Si", 0.1667, 1.0, 0.4983], ["Si", 0.3333, 0.3333, 0.4983], ["Si", 0.5, 0.6667, 0.4983], ["Si", 0.5, 0.1667, 0.4983], ["Si", 0.6667, 0.5, 0.4983], ["Si", 0.8333, 0.8333, 0.4983], ["Si", 0.6667, 1.0, 0.4983], ["Si", 0.8333, 0.3333, 0.4983], ["Si", 0.0, 0.6667, 0.4983], ["Si", 0.0, 0.1667, 0.4983], ["C", 0.1667, 0.6667, 0.4843], ["C", 0.3333, 0.0, 0.4843], ["C", 0.1667, 0.1667, 0.4843], ["C", 0.3333, 0.5, 0.4843], ["C", 0.5, 0.8333, 0.4843], ["C", 0.5, 0.3333, 0.4843], ["C", 0.6667, 0.6667, 0.4843], ["C", 0.8333, 0.0, 0.4843], ["C", 0.6667, 0.1667, 0.4843], ["C", 0.8333, 0.5, 0.4843], ["C", 0.0, 0.8333, 0.4843], ["C", 0.0, 0.3333, 0.4843], ["Si", 0.1667, 0.6667, 0.4422], ["Si", 0.3333, 0.0, 0.4422], ["Si", 0.1667, 0.1667, 0.4422], ["Si", 0.3333, 0.5, 0.4422], ["Si", 0.5, 0.8333, 0.4422], ["Si", 0.5, 0.3333, 0.4422], ["Si", 0.6667, 0.6667, 0.4422], ["Si", 0.8333, 0.0, 0.4422], ["Si", 0.6667, 0.1667, 0.4422], ["Si", 0.8333, 0.5, 0.4422], ["Si", 0.0, 0.8333, 0.4422], ["Si", 0.0, 0.3333, 0.4422], ["C", 1.0, 0.5, 0.4283], ["C", 0.1667, 0.8333, 0.4283], ["C", 0.0, 0.0, 0.4283], ["C", 0.1667, 0.3333, 0.4283], ["C", 0.3333, 0.6667, 0.4283], ["C", 0.3333, 0.1667, 0.4283], ["C", 0.5, 0.5, 0.4283], ["C", 0.6667, 0.8333, 0.4283], ["C", 0.5, 1.0, 0.4283], ["C", 0.6667, 0.3333, 0.4283], ["C", 0.8333, 0.6667, 0.4283], ["C", 0.8333, 0.1667, 0.4283], ["Si", 1.0, 0.5, 0.3861], ["Si", 0.1667, 0.8333, 0.3861], ["Si", 0.0, 0.0, 0.3861], ["Si", 0.1667, 0.3333, 0.3861], ["Si", 0.3333, 0.6667, 0.3861], ["Si", 0.3333, 0.1667, 0.3861], ["Si", 0.5, 0.5, 0.3861], ["Si", 0.6667, 0.8333, 0.3861], ["Si", 0.5, 1.0, 0.3861], ["Si", 0.6667, 0.3333, 0.3861], ["Si", 0.8333, 0.6667, 0.3861], ["Si", 0.8333, 0.1667, 0.3861], ["C", 0.1667, 0.6667, 0.3721], ["C", 0.3333, 0.0, 0.3721], ["C", 0.1667, 0.1667, 0.3721], ["C", 0.3333, 0.5, 0.3721], ["C", 0.5, 0.8333, 0.3721], ["C", 0.5, 0.3333, 0.3721], ["C", 0.6667, 0.6667, 0.3721], ["C", 0.8333, 0.0, 0.3721], ["C", 0.6667, 0.1667, 0.3721], ["C", 0.8333, 0.5, 0.3721], ["C", 0.0, 0.8333, 0.3721], ["C", 0.0, 0.3333, 0.3721], ["H", 0.1667, 0.6667, 0.3483], ["H", 0.3333, 0.0, 0.3483], ["H", 0.1667, 0.1667, 0.3483], ["H", 0.3333, 0.5, 0.3483], ["H", 0.5, 0.8333, 0.3483], ["H", 0.5, 0.3333, 0.3483], ["H", 0.6667, 0.6667, 0.3483], ["H", 0.8333, 0.0, 0.3483], ["H", 0.6667, 0.1667, 0.3483], ["H", 0.8333, 0.5, 0.3483], ["H", 0.0, 0.8333, 0.3483], ["H", 0.0, 0.3333, 0.3483], ["Si", 0.9973, 0.4983, 0.0011], ["Si", 0.1644, 0.8299, 0.0044], ["Si", 0.0098, 0.9991, 0.9996], ["Si", 0.1624, 0.3308, 0.9987], ["Si", 0.3291, 0.6677, 0.9992], ["Si", 0.3337, 0.1674, 0.0018], ["Si", 0.4986, 0.5037, 0.9994], ["Si", 0.6711, 0.8348, 0.9997], ["Si", 0.4901, 0.994, 0.9988], ["Si", 0.664, 0.3329, 0.9992], ["Si", 0.8389, 0.6661, 0.9997], ["Si", 0.8277, 0.1601, 0.9984], ["C", 0.1644, 0.6622, 0.0159], ["C", 0.332, 0.0003, 0.0156], ["C", 0.1674, 0.169, 0.0143], ["C", 0.3297, 0.4992, 0.0125], ["C", 0.5011, 0.8323, 0.0131], ["C", 0.5005, 0.3366, 0.0134], ["C", 0.6693, 0.667, 0.0126], ["C", 0.8387, 0.0005, 0.013], ["C", 0.6622, 0.1636, 0.012], ["C", 0.8301, 0.4969, 0.0143], ["C", 0.998, 0.8318, 0.0155], ["C", 0.9953, 0.3289, 0.0125], ["Si", 0.1664, 0.6653, 0.0568], ["Si", 0.3336, 0.0002, 0.0567], ["Si", 0.1663, 0.1672, 0.0561], ["Si", 0.3322, 0.4997, 0.0554], ["Si", 0.5001, 0.8331, 0.0554], ["Si", 0.5004, 0.3343, 0.0558], ["Si", 0.6674, 0.6668, 0.0555], ["Si", 0.8349, 0.0003, 0.0555], ["Si", 0.6657, 0.1659, 0.0552], ["Si", 0.8324, 0.4994, 0.0561], ["Si", 0.9988, 0.833, 0.0567], ["Si", 0.9989, 0.332, 0.0555], ["C", 0.1667, 0.5, 0.07], ["C", 0.3333, 0.8333, 0.07], ["C", 0.1667, 1.0, 0.07], ["C", 0.3333, 0.3333, 0.07], ["C", 0.5, 0.6667, 0.07], ["C", 0.5, 0.1667, 0.07], ["C", 0.6667, 0.5, 0.07], ["C", 0.8333, 0.8333, 0.07], ["C", 0.6667, 1.0, 0.07], ["C", 0.8333, 0.3333, 0.07], ["C", 0.0, 0.6667, 0.07], ["C", 0.0, 0.1667, 0.07], ["Si", 0.1667, 0.5, 0.1122], ["Si", 0.3333, 0.8333, 0.1122], ["Si", 0.1667, 1.0, 0.1122], ["Si", 0.3333, 0.3333, 0.1122], ["Si", 0.5, 0.6667, 0.1122], ["Si", 0.5, 0.1667, 0.1122], ["Si", 0.6667, 0.5, 0.1122], ["Si", 0.8333, 0.8333, 0.1122], ["Si", 0.6667, 1.0, 0.1122], ["Si", 0.8333, 0.3333, 0.1122], ["Si", 0.0, 0.6667, 0.1122], ["Si", 0.0, 0.1667, 0.1122], ["C", 0.1667, 0.6667, 0.1262], ["C", 0.3333, 0.0, 0.1262], ["C", 0.1667, 0.1667, 0.1262], ["C", 0.3333, 0.5, 0.1262], ["C", 0.5, 0.8333, 0.1262], ["C", 0.5, 0.3333, 0.1262], ["C", 0.6667, 0.6667, 0.1262], ["C", 0.8333, 0.0, 0.1262], ["C", 0.6667, 0.1667, 0.1262], ["C", 0.8333, 0.5, 0.1262], ["C", 0.0, 0.8333, 0.1262], ["C", 0.0, 0.3333, 0.1262], ["Si", 0.1667, 0.6667, 0.1683], ["Si", 0.3333, 0.0, 0.1683], ["Si", 0.1667, 0.1667, 0.1683], ["Si", 0.3333, 0.5, 0.1683], ["Si", 0.5, 0.8333, 0.1683], ["Si", 0.5, 0.3333, 0.1683], ["Si", 0.6667, 0.6667, 0.1683], ["Si", 0.8333, 0.0, 0.1683], ["Si", 0.6667, 0.1667, 0.1683], ["Si", 0.8333, 0.5, 0.1683], ["Si", 0.0, 0.8333, 0.1683], ["Si", 0.0, 0.3333, 0.1683], ["C", 1.0, 0.5, 0.1822], ["C", 0.1667, 0.8333, 0.1822], ["C", 0.0, 0.0, 0.1822], ["C", 0.1667, 0.3333, 0.1822], ["C", 0.3333, 0.6667, 0.1822], ["C", 0.3333, 0.1667, 0.1822], ["C", 0.5, 0.5, 0.1822], ["C", 0.6667, 0.8333, 0.1822], ["C", 0.5, 1.0, 0.1822], ["C", 0.6667, 0.3333, 0.1822], ["C", 0.8333, 0.6667, 0.1822], ["C", 0.8333, 0.1667, 0.1822], ["Si", 1.0, 0.5, 0.2244], ["Si", 0.1667, 0.8333, 0.2244], ["Si", 0.0, 0.0, 0.2244], ["Si", 0.1667, 0.3333, 0.2244], ["Si", 0.3333, 0.6667, 0.2244], ["Si", 0.3333, 0.1667, 0.2244], ["Si", 0.5, 0.5, 0.2244], ["Si", 0.6667, 0.8333, 0.2244], ["Si", 0.5, 1.0, 0.2244], ["Si", 0.6667, 0.3333, 0.2244], ["Si", 0.8333, 0.6667, 0.2244], ["Si", 0.8333, 0.1667, 0.2244], ["C", 0.1667, 0.6667, 0.2384], ["C", 0.3333, 0.0, 0.2384], ["C", 0.1667, 0.1667, 0.2384], ["C", 0.3333, 0.5, 0.2384], ["C", 0.5, 0.8333, 0.2384], ["C", 0.5, 0.3333, 0.2384], ["C", 0.6667, 0.6667, 0.2384], ["C", 0.8333, 0.0, 0.2384], ["C", 0.6667, 0.1667, 0.2384], ["C", 0.8333, 0.5, 0.2384], ["C", 0.0, 0.8333, 0.2384], ["C", 0.0, 0.3333, 0.2384], ["H", 0.1667, 0.6667, 0.2623], ["H", 0.3333, 0.0, 0.2623], ["H", 0.1667, 0.1667, 0.2623], ["H", 0.3333, 0.5, 0.2623], ["H", 0.5, 0.8333, 0.2623], ["H", 0.5, 0.3333, 0.2623], ["H", 0.6667, 0.6667, 0.2623], ["H", 0.8333, 0.0, 0.2623], ["H", 0.6667, 0.1667, 0.2623], ["H", 0.8333, 0.5, 0.2623], ["H", 0.0, 0.8333, 0.2623], ["H", 0.0, 0.3333, 0.2623], ["O", 0.2412, 0.0259, 0.8514], ["O", 0.1558, 0.8181, 0.9691], ["Si", 0.6667, 0.3789, 0.928], ["Si", 0.4836, 0.5226, 0.9277], ["Nb", 0.8315, 0.8596, 0.6754], ["Nb", 0.0328, 0.2661, 0.7747], ["O", 0.0483, 0.0001, 0.9636], ["Nb", 0.3854, 0.4284, 0.8054], ["O", 0.79, 0.5871, 0.8072], ["O", 0.5308, 0.8293, 0.8051], ["O", 0.4936, 0.5919, 0.8316], ["Si", 0.338, 0.8482, 0.6595], ["O", 0.0425, 0.2823, 0.9028], ["O", 0.8066, 0.1327, 0.9616], ["O", 0.8099, 0.1429, 0.8716], ["O", 0.8149, 0.1626, 0.6457], ["O", 0.3564, 0.7628, 0.9037], ["O", 0.8999, 0.4102, 0.8513], ["O", 0.1845, 0.3622, 0.8043], ["O", 0.146, 0.3213, 0.9619], ["Si", 0.2426, 0.5361, 0.7179], ["O", 0.4991, 0.524, 0.9633], ["O", 0.9305, 0.363, 0.7781], ["O", 0.1606, 0.4654, 0.7504], ["O", 0.5404, 0.1547, 0.845], ["O", 0.3588, 0.889, 0.6951], ["O", 0.287, 0.4347, 0.7007], ["O", 0.8712, 0.0096, 0.9168], ["O", 0.2129, 0.1558, 0.7003], ["O", 0.482, 0.9869, 0.6454], ["Nb", 0.8105, 0.6572, 0.7678], ["O", 0.0236, 0.9491, 0.8149], ["O", 0.0928, 0.688, 0.922], ["Nb", 0.2883, 0.8224, 0.9381], ["O", 0.8644, 0.6638, 0.9634], ["O", 0.2526, 0.9752, 0.9233], ["Nb", 0.508, 0.0307, 0.7185], ["O", 0.9801, 0.6503, 0.7541], ["O", 0.6761, 0.3638, 0.646], ["O", 0.8252, 0.674, 0.6471], ["O", 0.6481, 0.2464, 0.9053], ["O", 0.9049, 0.0984, 0.7967], ["O", 0.6155, 0.95, 0.918], ["Si", 0.811, 0.1571, 0.681], ["O", 0.8501, 0.5021, 0.6938], ["Si", 0.9803, 0.4747, 0.6829], ["O", 0.513, 0.3651, 0.6946], ["O", 0.8133, 0.839, 0.773], ["O", 0.4534, 0.9702, 0.9632], ["O", 0.5621, 0.6799, 0.9115], ["O", 0.0039, 0.5005, 0.6475], ["O", 0.4497, 0.1342, 0.7423], ["O", 0.6626, 0.5288, 0.7494], ["O", 0.3319, 0.1681, 0.9656], ["O", 0.0474, 0.6109, 0.814], ["Nb", 0.4548, 0.7545, 0.7662], ["O", 0.3727, 0.3025, 0.7726], ["O", 0.3388, 0.1827, 0.6461], ["Si", 0.9545, 0.6035, 0.9432], ["O", 0.6935, 0.8501, 0.9632], ["O", 0.1316, 0.5758, 0.7006], ["Si", 0.1711, 0.3112, 0.9266], ["O", 0.1878, 0.1719, 0.9195], ["Si", 0.8722, 0.9341, 0.8037], ["Nb", 0.0753, 0.5783, 0.7764], ["O", 0.4559, 0.5843, 0.7753], ["Nb", 0.8769, 0.577, 0.8448], ["Si", 0.5809, 0.7701, 0.8337], ["O", 0.7552, 0.8446, 0.8293], ["O", 0.6568, 0.3346, 0.9624], ["Si", 0.0644, 0.9502, 0.8506], ["O", 0.9826, 0.9787, 0.6472], ["O", 0.3378, 0.7022, 0.648], ["Nb", 0.7182, 0.2573, 0.8674], ["O", 0.3634, 0.0767, 0.7983], ["O", 0.0336, 0.1634, 0.7407], ["O", 0.7113, 0.6785, 0.6944], ["O", 0.2744, 0.732, 0.7751], ["O", 0.5505, 0.4229, 0.9167], ["O", 0.0079, 0.0502, 0.8668], ["O", 0.9712, 0.9119, 0.7105], ["Si", 0.3385, 0.1381, 0.7672], ["O", 0.663, 0.1504, 0.6952], ["Si", 0.7474, 0.9875, 0.941], ["Si", 0.9366, 0.1205, 0.8892], ["O", 0.315, 0.6815, 0.9633], ["Si", 0.5201, 0.799, 0.9], ["Si", 0.0935, 0.0608, 0.7251], ["O", 0.1778, 0.036, 0.7534], ["Si", 0.199, 0.0648, 0.9434], ["O", 0.9805, 0.7763, 0.8593], ["O", 0.6842, 0.837, 0.6469], ["O", 0.5028, 0.4895, 0.648], ["O", 0.5554, 0.8246, 0.8646], ["O", 0.9866, 0.4995, 0.9649], ["O", 0.5706, 0.9462, 0.7457], ["Nb", 0.3266, 0.3144, 0.6743], ["O", 0.8289, 0.502, 0.919], ["O", 0.3178, 0.454, 0.9168], ["O", 0.4005, 0.2956, 0.8312], ["O", 0.1911, 0.8401, 0.6468], ["Nb", 0.6835, 0.4996, 0.676], ["O", 0.9396, 0.3108, 0.6929], ["O", 0.3888, 0.6849, 0.7261], ["Si", 0.3861, 0.1345, 0.8328], ["O", 0.7042, 0.456, 0.8614], ["O", 0.1905, 0.3293, 0.6472], ["O", 0.8073, 0.0142, 0.6931]]}, "definitions": "The barrier for holes is the channel's valence edge less the insulator's, and that for electrons is the insulator's conduction edge less the channel's. By our own rule, the glass's valence edge passes over one filled level for every 20 anions, which in oxides usually puts it 0.2 to 0.7 eV under the highest, and with nitrogen can put it further. Its conduction edge passes over up to as many empty levels that are spread over fewer than ten atoms.", "run_times": ["r²SCAN and HSE06 on the channel's crystal (8 atoms): 8 s on 16 vCPUs (Intel Xeon).", "melt, quench and vibrations of the glass with PET-MAD, 6 runs (112 atoms): 2,250 to 2,415 s each on 4 vCPUs (AMD EPYC).", "r²SCAN relaxation of the glass in the DFT code, 6 runs (112 atoms): 151 to 645 s each on 16 vCPUs (AMD EPYC, Intel Xeon).", "levels of the glass in the DFT code, once with HSE06 and twice with dielectric-dependent PBE0, 6 runs (112 atoms): 336 to 1,456 s each on 16 vCPUs (AMD EPYC, Intel Xeon).", "melt and quench of the insulator on the channel with PET-MAD, 10 runs (276 atoms): 1,371 to 2,962 s each on 16 vCPUs (AMD EPYC).", "r²SCAN relaxation of the stack in the DFT code, 10 runs (372 atoms): 212 to 426 s each on 16 vCPUs (Intel Xeon)."]}